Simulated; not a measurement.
{"formula": "Sc2HfCo2", "space_group": "C2/c", "property": "optical response and colour of a metal", "method": {"name": "r²SCAN", "program": "dft", "known_error": "In our tests on 21 metals, its reflectance near 633 nm missed the measured one by 4 percentage points in the median, but by 19 to 28 in copper, TiN and AuAl₂, and in an earlier test by 38 in VN."}, "notes": ["The spectrum is that of independent particles, without local fields or spin–orbit coupling. The free electrons' damping isn't calculated, but taken as 0.1 eV. The transitions between bands are smeared by 0.1 eV, and their lifetimes, which would smooth peaks and dips, are left out.", "A reflectance is a flat surface's at normal incidence, and the colour is that of its mirror reflection in daylight. They and ε are means over polarisations. The film is free-standing and has that mean ε, and the sunlight is AM1.5G. The sphere is far smaller than the wavelength, and a value for a range is a mean over photon energy.", "The lowest plasmon is taken as the first energy at which ε₁ rises through zero with an ε₂ under 2, or under 5 if that zero is sharp. The strongest peak of energy loss can lie far higher. Over 8 eV ε₁ often grazes zero, so the plasmon can be many eV wide, and another zero could have counted. Its energy hasn't been tested against measurement.", "The remaining notes are on the crystal's structure and ground state.", "r²SCAN puts the magnetic metals Cr, Fe and Co too low in energy beside many of their compounds, so one that has been made can seem unstable, most of all where that element is among its competing phases."], "values": {"unscreened_plasma_energy_of_free_electrons_eV": 2.59, "least_unscreened_plasma_energy_over_polarisations_eV": 2.2, "polarisation_of_plasmon_and_onset": "in the direction in which the crystal conducts best", "lowest_plasmon_eV": 14.59, "interband_onset_eV": null, "reflectance_percent": {"450 nm": 52, "550 nm": 58, "633 nm": 57, "650 nm": 57}, "permittivity_at_633_nm": {"ε1": 0.38, "ε2": 24}, "interband_ε2": {"0.5 eV": 65, "0.75 eV": 48, "1 eV": 38, "1.25 eV": 33, "1.5 eV": 30, "2 eV": 24, "3 eV": 16, "5 eV": 7.9}, "colour_CIELAB": {"L*": 80, "a*": -2, "b*": 5, "C*": 5}, "sunlight_absorbed_by_an_opaque_piece_percent": 41, "daylight_through_a_10_nm_film_percent": 19, "width_of_hyperbolic_range_eV": 0.0, "absorption_of_a_small_sphere_in_water_um2_per_um3": {"400 to 700 nm": 14, "700 to 1350 nm": 4.3}, "mean_interband_ε2_from_800_to_2500_nm": 41}, "structure": {"cell": {"a": 9.373, "b": 5.215, "c": 7.387, "beta": 104.17}, "sites": [["Sc", "8f", 0.148, 0.1483, 0.1477], ["Hf", "4e", 0, 0.6342, 0.25], ["Co", "8f", 0.1445, 0.3456, 0.4986]], "relaxed_in": "r²SCAN", "starting_structure": "a calculated one from the Alexandria database"}, "ground_state": {"method": "r²SCAN", "program": "dft", "energy_above_hull_meV_per_atom": 168, "magnetic_order": "none"}, "notes_on_the_results": {"notes": ["The free electrons' plasma energy is 2.59 eV (3.0 at 19° from a, 2.5 at 33° from c and 2.2 along b). The plasmon is given for light polarised in the direction in which the crystal conducts best. That polarisation's ε₁ first rises through zero at 1.09 eV, but with an ε₂ of 38 that is too damped to count as a plasmon. The lowest zero that is sharp, or has little loss, is the plasmon at 14.59 eV.", "For light polarised in the direction in which the crystal conducts best, the ε₂ of the transitions between bands is already over 1 at 0.3 eV, the lowest energy that is looked at, so no onset is given. A clear window, in which it stays under 1 just above the plasmon, is looked for only where the plasmon lies under 5 eV.", "At 633 nm, by axis, ε is −5.5 + 24i nearly perpendicular to the bc plane, −0.88 + 24i along b and 7.6 + 25i at 7° from c. Depending on the polarisation, the reflectance runs from 54 to 61%, a contrast of 8 points by the unrounded values.", "The absorption of a small sphere of it in water has no strong, clear peak between 0.5 and 5 eV, but rises to 69 μm² per μm³ by 5 eV. The sphere's plasmon needs ε₁ near −3.5 and a small ε₂.", "From 0.3 eV, the lowest energy that is looked at, to 2.29 eV, ε₁ is negative for one polarisation and positive for another. But to count as hyperbolic it has to be larger in size than ε₂ in both, and no such range is 0.05 eV wide. Within that stretch it comes nearest at 0.55 eV, where ε is −19 + 74i at 9° from a and 16 + 61i along b."]}, "run_times": {"this_property": ["r²SCAN single point with independent-particle optics (10 atoms, 400 k-points, 200-point k-mesh for the optics, 186 bands, k·p interpolation between the k-points): 59 s on 16 vCPUs (Intel Xeon)."]}}